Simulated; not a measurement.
{"formula": "Sc12Cu6Sn", "space_group": "Im-3", "property": "electric field gradients and quadrupole couplings", "method": {"name": "r²SCAN", "program": "dft", "known_error": "In our tests on 74 crystals, 83 quadrupole couplings of various elements lay typically 10% from the measured ones, and within 25% four times in five, though small ones can be far off."}, "notes": ["The gradients are for atoms at rest. Vzz is the tensor's principal value of largest size. A coupling is the size of eQVzz/h, for the isotope's tabulated quadrupole moment Q (Stone, IAEA, INDC(NDS)-0833, 2021).", "Spin–orbit coupling is left out, which can move the gradients at and beside Sn. In our tests it moved some heavy elements' by next to nothing, and Bi's in Bi₂Se₃ by over half."], "caution": "Some of these results are doubtful; see the notes after them.", "structure": {"cell": {"a": 9.154}, "sites": [["Sc", "24g", 0, 0.1905, 0.295], ["Cu", "12e", 0.1287, 0, 0.5], ["Sn", "2a", 0, 0, 0]], "relaxed_in": "r²SCAN", "starting_structure": "a calculated one from the Alexandria database"}, "values": {"sites": {"Sc": {"Vzz_1e21_V_per_m2": -1.81, "asymmetry": 0.08, "isotope": "45Sc", "quadrupole_coupling_size_MHz": 9.63, "highest_NQR_line_MHz": 2.06}, "Cu": {"Vzz_1e21_V_per_m2": 6.78, "asymmetry": 0.96, "Vzz_axis": "along ⟨100⟩", "isotope": "63Cu", "quadrupole_coupling_size_MHz": 36.1, "highest_NQR_line_MHz": 20.7}, "Sn": {"Vzz_1e21_V_per_m2": 0.0}}}, "ground_state": {"method": "r²SCAN", "program": "dft", "energy_above_hull_meV_per_atom": 44, "magnetic_order": "none"}, "notes_on_the_results": {"notes": ["By Löwdin's projections, Cu's d orbitals hold 9.66 electrons, and dxy + dx²−y² − (dxz + dyz)/2 − dz² is +0.02, with z along the axis of Vzz. These counts move charge from anions to cations, so they compare only between sites with like neighbours, and to about 0.03 electron. A positive imbalance makes Vzz more positive, but uneven p orbitals, which aren't counted, often outweigh it.", "At Sc, a coarser mesh of k-points may change the gradient by up to a quarter, or by 0.04 × 10²¹ V/m² where it is small.", "Where the asymmetry is near 1, Vzz's sign and axis say little."]}, "run_times": {"this_property": ["r²SCAN single point with electric field gradients (19 atoms, 8×8×8 k-mesh): 7 s on 16 vCPUs (AMD EPYC).", "r²SCAN single point with electric field gradients (19 atoms, 256 k-points): 32 s on 4 vCPUs (Intel Xeon).", "r²SCAN single point (19 atoms, 256 k-points): 1.7 min on 4 vCPUs (Intel Xeon).", "Together these used 11 vCPU-minutes."]}}